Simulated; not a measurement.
{"formula": "Cs2PbO2", "space_group": "P-1", "property": "electric field gradients and quadrupole couplings", "method": {"name": "r²SCAN+rVV10", "program": "dft", "known_error": "In our tests on 74 crystals, 83 quadrupole couplings of various elements lay typically 10% from the measured ones, and within 25% four times in five, though small ones can be far off."}, "notes": ["The gradients are for atoms at rest. Vzz is the tensor's principal value of largest size. A coupling is the size of eQVzz/h, for the isotope's tabulated quadrupole moment Q (Stone, IAEA, INDC(NDS)-0833, 2021). A site's number counts its element's sites in the structure's order.", "Spin–orbit coupling is left out, which can move the gradients at and beside Pb. In our tests it moved some heavy elements' by next to nothing, and Bi's in Bi₂Se₃ by over half.", "We haven't compared a gradient at Pb1 and Pb2 with measurement, so the known error doesn't cover it.", "The remaining notes are on the crystal's structure and ground state.", "The gap in r²SCAN+rVV10 is typically 20 to 30% too narrow, by our tests."], "caution": "Some of these results are doubtful; see the notes after them.", "structure": {"cell": {"a": 7.798, "b": 8.022, "c": 10.778, "alpha": 77.19, "beta": 70.15, "gamma": 60.8}, "sites": [["Cs", "2i", -0.0023, 0.2501, 0.497], ["Cs", "2i", 0.012, 0.0545, 0.1774], ["Cs", "2i", 0.4643, 0.9278, 0.8616], ["Cs", "2i", 0.4947, 0.4424, 0.8132], ["Pb", "2i", 0.0349, 0.5575, 0.1259], ["Pb", "2i", 0.4918, 0.2001, 0.5293], ["O", "2i", 0.1919, 0.3161, 0.9904], ["O", "2i", 0.2074, 0.7086, 0.0264], ["O", "2i", 0.2921, 0.9135, 0.3591], ["O", "2i", 0.3344, 0.015, 0.6222]], "relaxed_in": "r²SCAN+rVV10", "starting_structure": "a calculated one from the Materials Project"}, "values": {"sites": {"Cs1": {"Vzz_1e21_V_per_m2": -9.76, "asymmetry": 0.64, "isotope": "133Cs", "quadrupole_coupling_size_MHz": 0.81, "highest_NQR_line_MHz": 0.166}, "Cs2": {"Vzz_1e21_V_per_m2": 9.79, "asymmetry": 0.89, "isotope": "133Cs", "quadrupole_coupling_size_MHz": 0.812, "highest_NQR_line_MHz": 0.159}, "Cs3": {"Vzz_1e21_V_per_m2": -10.1, "asymmetry": 0.88, "isotope": "133Cs", "quadrupole_coupling_size_MHz": 0.837, "highest_NQR_line_MHz": 0.165}, "Cs4": {"Vzz_1e21_V_per_m2": -11.5, "asymmetry": 0.73, "isotope": "133Cs", "quadrupole_coupling_size_MHz": 0.951, "highest_NQR_line_MHz": 0.192}, "Pb1": {"Vzz_1e21_V_per_m2": -46.3, "asymmetry": 0.95}, "Pb2": {"Vzz_1e21_V_per_m2": -45.6, "asymmetry": 0.95}, "O1": {"Vzz_1e21_V_per_m2": -6.6, "asymmetry": 0.7, "Vzz_axis": "at 90° to its shortest bond (to Pb)", "isotope": "17O", "quadrupole_coupling_size_MHz": 4.09, "highest_NQR_line_MHz": 1.14}, "O2": {"Vzz_1e21_V_per_m2": 7.35, "asymmetry": 0.3, "Vzz_axis": "towards a neighbouring Pb", "isotope": "17O", "quadrupole_coupling_size_MHz": 4.55, "highest_NQR_line_MHz": 1.34}, "O3": {"Vzz_1e21_V_per_m2": 7.06, "asymmetry": 0.28, "Vzz_axis": "towards a neighbouring Pb", "isotope": "17O", "quadrupole_coupling_size_MHz": 4.37, "highest_NQR_line_MHz": 1.29}, "O4": {"Vzz_1e21_V_per_m2": -6.33, "asymmetry": 0.93, "Vzz_axis": "at 88° to its shortest bond (to Pb)", "isotope": "17O", "quadrupole_coupling_size_MHz": 3.92, "highest_NQR_line_MHz": 1.05}}}, "ground_state": {"method": "r²SCAN+rVV10", "program": "dft", "energy_above_hull_meV_per_atom": 0, "magnetic_order": "none"}, "notes_on_the_results": {"notes": ["By Löwdin's projections, O1's p orbital along the axis of Vzz holds 1.76 electrons, and the two across it 1.59 each on average; O2's p orbital along the axis of Vzz holds 1.51 electrons, and the two across it 1.71 each on average; O3's p orbital along the axis of Vzz holds 1.51 electrons, and the two across it 1.71 each on average. These counts move charge from anions to cations, so they compare only between sites with like neighbours, and to about 0.03 electron. In our tests an imbalance of under 0.2 electron followed the gradient poorly.", "Where the asymmetry is near 1, Vzz's sign and axis say little."]}, "run_times": {"this_property": ["r²SCAN+rVV10 single point with electric field gradients (20 atoms, 80 k-points): 22 s on 16 vCPUs (AMD EPYC).", "r²SCAN+rVV10 single point (20 atoms, 80 k-points): 32 s on 16 vCPUs (AMD EPYC).", "Together these used 14 vCPU-minutes."]}}